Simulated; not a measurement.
{"formula": "Li6CuF8", "space_group": "I4/mmm", "property": "effective masses", "method": {"name": "r²SCAN without spin–orbit coupling or phonons, as the bare bands' conductivity masses, averaged over each edge's carriers at 300 K", "program": "The DFT code and BoltzTraP2 26.3.1"}, "notes": ["A carrier's mass is the harmonic mean over directions.", "The distance to the next band is the least at one k-point, among the states within 0.1 eV of the edge.", "A density-of-states mass is that of one band with both spins which would hold as many carriers.", "The moments are held in their order, which a real crystal may have lost at 300 K. Another order, even of nearly the same energy, can halve or double a heavy mass.", "Values are capped at 50 mₑ. A heavier mass is only rough, and the interpolation's noise can make it far too light.", "Coordinates of k are in the reciprocal axes of the conventional cell.", "The remaining notes are on the crystal's structure and ground state.", "r²SCAN can choose the wrong magnetic order, or give one to a crystal that really has none."], "caution": "Some of these results are doubtful; see the notes after them.", "values": {"electron_mass_mₑ": 7.3, "electron_masses_by_direction_mₑ": {"in the ab plane": 5.0, "along c": "over 50"}, "electron_density_of_states_mass_mₑ": 6.5, "effective_density_of_conduction_states_at_300_K_per_cm3": 4.1e+20, "conduction_bottom_at": "zone-boundary point k = (0.5, 0.5, 0.5)", "distance_to_the_next_conduction_band_of_its_spin_eV": "over 5", "distance_to_the_conduction_bottom_of_the_other_spin_eV": 4.51, "hole_mass_mₑ": 12, "hole_masses_by_direction_mₑ": {"in the ab plane": 18, "along c": 7.2}, "hole_density_of_states_mass_mₑ": 6.7, "effective_density_of_valence_states_at_300_K_per_cm3": 4.3e+20, "valence_top_at": "Γ", "distance_to_the_next_valence_band_of_its_spin_eV": 1.44, "distance_to_the_valence_top_of_the_other_spin_eV": 0.72}, "structure": {"cell": {"a": 5.67, "c": 8.414}, "sites": [["Li", "4c", 0, 0.5, 0], ["Li", "8f", 0.25, 0.25, 0.25], ["Cu", "2a", 0, 0, 0], ["F", "4d", 0, 0.5, 0.25], ["F", "4e", 0, 0, 0.2539], ["F", "8h", 0.2384, 0.2384, 0]], "relaxed_in": "r²SCAN", "starting_structure": "a calculated one from the Materials Project"}, "ground_state": {"method": "r²SCAN", "program": "dft", "energy_above_hull_meV_per_atom": 43, "magnetic_order": "ferromagnetic", "kind_of_order_is_decided_in_this_method": false}, "notes_on_the_results": {"notes": ["Electrons, whose edge lies at the zone-boundary point k = (0.5, 0.5, 0.5): 4.98 mₑ in the ab plane and 140 along c, with a harmonic mean of 7.34. Their density-of-states mass, that of one band with both spins which would hold as many carriers as all their valleys do, is 6.48 mₑ. At the edge's own wavevector, the next band of its spin lies 6.55 eV higher. Among the states within 0.1 eV of the edge, that vertical distance falls to about 5.48 eV. The other spin's edge lies about 4.51 eV higher.", "The gap of these bands, 0.95 eV, is well under HSE06's, 4.25, but HSE06 can overstate the gaps of such compounds, so either may be the nearer.", "The remaining notes are on the crystal's structure and ground state.", "The crystal's relaxation began in space group Fm-3m with 15 atoms in the primitive cell, and didn't keep that symmetry.", "The magnetic order is undecided, since the lowest states are too close to rank with confidence.", "The gap depends on the order: in r²SCAN and on the same k-points, another state, with opposed spins and no net moment, has a gap that is 0.07 eV wider.", "Without a U, the gap in r²SCAN of a compound with moments on an open d shell can be several times too narrow."], "on_the_method": {"known_error": "We have no test on magnets or on bands as narrow as its electrons' and holes', whose masses depend strongly on the functional, and whose real carriers often hop as small polarons."}}, "run_times": {"this_property": ["r²SCAN single point with band energies, 4 runs (15 atoms, 7×7×7 k-mesh, spin-polarised): from 11 s (bands at 48 k-points) to 24 s (bands at 320 k-points) on 16 vCPUs, summing to 67 s.", "BoltzTraP2, band interpolation and Boltzmann transport (15 atoms, 2 bands, 148 irreducible k-points): 3 s on 4 vCPUs (Intel Xeon).", "Together these used 18 vCPU-minutes."]}}